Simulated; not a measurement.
{"formula": "Ca3Ga3N5", "space_group": "P-1", "property": "spin–orbit splittings at the band edges", "method": {"name": "r²SCAN with spin–orbit coupling", "program": "dft", "known_error": "In our tests on 11 semiconductors with no atom heavier than tellurium, r²SCAN's split-off energies were typically 5% under the measured ones (in Carrier and Wei, arXiv:cond-mat/0403409), while its gaps are usually too narrow, and its spin splittings have had only one test against measurement (Sakano et al., arXiv:1205.3005)."}, "notes": ["The bands, and so the gap, were made self-consistent with spin–orbit coupling, with no atom moved.", "The crystal has an inversion, which with time reversal keeps every level twofold, so no band's spins are split.", "The remaining notes are on the crystal's structure and ground state.", "The gap in r²SCAN is typically 20 to 30% too narrow, by our tests."], "structure": {"cell": {"a": 5.844, "b": 6.858, "c": 8.394, "alpha": 107.43, "beta": 105.77, "gamma": 95.23}, "sites": [["Ca", "2i", 0.155, 0.1401, 0.1964], ["Ca", "2i", 0.1644, 0.3661, 0.8812], ["Ca", "2i", 0.3173, 0.913, 0.6066], ["Ga", "2i", 0.2121, 0.4453, 0.565], ["Ga", "2i", 0.3633, 0.6331, 0.2844], ["Ga", "2i", 0.4054, 0.8124, 0.9692], ["N", "2i", 0.1042, 0.5669, 0.3822], ["N", "2i", 0.2154, 0.7307, 0.0977], ["N", "2i", 0.2576, 0.028, 0.8888], ["N", "2i", 0.3492, 0.1973, 0.5098], ["N", "2i", 0.4717, 0.6026, 0.7834]], "relaxed_in": "r²SCAN", "starting_structure": "a calculated one from the Materials Project"}, "values": {"r²SCAN_gap_without_the_coupling_eV": 2.25, "r²SCAN_gap_with_the_coupling_eV": 2.25, "valence_top_at": "Γ", "conduction_bottom_at": "Γ", "valence_spin_splitting_meV": 0, "valence_spin_splitting_coefficient_α_eV_Å": 0, "conduction_spin_splitting_meV": 0, "conduction_spin_splitting_coefficient_α_eV_Å": 0}, "ground_state": {"method": "r²SCAN", "program": "dft", "energy_above_hull_meV_per_atom": 35, "magnetic_order": "none"}, "notes_on_the_results": {"notes": ["Without the coupling, neither edge is a threefold level that lies clear of the other bands, so no split-off energy is given."]}, "run_times": {"this_property": ["r²SCAN+SOC single point with band energies (22 atoms, 36 k-points, with a search for the band edges over many further k-points): 37 s on 16 vCPUs (AMD EPYC)."]}}